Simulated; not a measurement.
{"step": "MoOCl4* → MoCl4* + O*", "covered_by": "Si*, 6 in the cell, or 5.4 a nm²", "face": "Mo(321)", "about": "Part of a network of reactions for the thermal atomic layer deposition of Mo on itself. The slab was cut from the crystal at rev-vdW-DF2's lattice (a = 3.149 Å), and is 8.2 Å thick, with its lowest 45% of atoms held. It has narrow (110) terraces, between close-packed steps. In rev-vdW-DF2's tests of this slab with Cl, CO and an adatom, a finer k-mesh than the energies' moved an energy of adsorption by up to 0.02 eV (0.9%), a wider cell (where the site was the same) by 0.010 eV (0.5%), and more held layers by 0.007 eV (0.4%), where the percentages are of those energies' mean size.", "method": "Plane-wave PAW DFT in our DFT code. rev-vdW-DF2 made the structures and vibrations, from starts that learned potentials proposed, and r²SCAN+rVV10, optB88-vdW and RPBE are single points on those structures. optB88-vdW is close kin to rev-vdW-DF2, so their agreement shows little. RPBE has no dispersion, so it binds large fragments too weakly, to the slab and to each other. A star marks what is adsorbed. Energies are electronic, with no zero-point energy unless they say so. PET-MAD ran with D3 dispersion. The slab is Mo66, with its lowest 30 atoms held, in a cell of 1.11 nm² by 25 Å, with a dipole correction. Its k-mesh is 2×2 shifted for structures and 3×3 for energies, which are extrapolated from a Gaussian smearing of 0.2 eV. Each energy had a search for lower electronic states. rev-vdW-DF2's also tested for a magnet, and the other methods have spin only where it found one. In a bond or a structure the slab's atoms are marked (s) and the layer's (l), and z is from the slab's highest atom under the layer alone. Atoms count as bonded within 1.22 times the sum of their covalent radii plus 0.1 Å, and hollows of different stacking aren't told apart. Wavenumbers are with the slab held still, so by the reduced mass the stretch of a bond to one of its atoms is too low, by up to about half where that atom is much the lighter. The layer is held still too, so the stretch of a heavy atom's bond to one of its light atoms can be several times too low. The layer serves as the surface. Its atoms stay near their places in the lowest arrangement found in which all touch the slab, and none of the slab's moves by over about 1.8 Å. Each energy is taken against that layer alone. Whatever the equation names is added to the whole layer. Whether such a layer would form, or last at a process's temperature, isn't tested here. Each reactant and product is at its lowest found, in a cell of its own with the whole layer.", "the_layer_alone_in_rev-vdW-DF2": {"copies_by_their_bonds": {"Si to 6 Mo": 6}, "contacts_of_bonding_length_between_copies": {"Si–Si": 6}}, "search": "The learned potential PET-MAD began 18 scans and 40 guesses with the bonds half made, and refined the lowest. DFT tried 3 of its lowest paths, and a lower one may exist. Moves between sites are taken to be faster than the step.", "known_errors": ["Against 15 barriers of small molecules on Ru, Rh, Ir and NiAl, derived from measurements (three are those of functionals that match molecular beams, one of them RPBE), the mean absolute error was 0.41 eV (46% of the mean size) in rev-vdW-DF2, 0.50 (55%) in r²SCAN+rVV10, 0.35 (39%) in optB88-vdW and 0.16 (18%) in RPBE. On average rev-vdW-DF2 put the 7 from the gas 0.56 eV (77%) too low, the 5 splittings on the surface 0.29 eV (31%) too low and the 3 recombinations 0.28 eV (22%) too high. In rev-vdW-DF2, 29 differences between them of over 0.2 eV (0.87 on average) were 58% off, and 86% had the right sign. So rev-vdW-DF2 missed our pass mark (0.2 eV and 25%, with differences under 50% off and 85% right in sign). RPBE met it. Trends between faces are barely tested. No measured case had a halogen, a precursor or a large ligand, or was on Mo or a silicide.", "In all 26 whole reactions that were checked against tabulated enthalpies (of metal halides, carbonyls and RuO₄), all four methods put the way from the gaseous precursor to the film too far uphill, by a mean 1.6 to 1.9 eV a molecule (47% to 57% of the mean size). Their spread doesn't show this error, and how it's shared among the steps is unknown.", "That check is of clean faces. Among spectators only two values were checked, water's binding among O on Ru and CO's barrier to burning among O on Rh (with 0.44 of a layer, against the measured 0.5), and the mean absolute error was 0.18 eV (20% of the mean size) in rev-vdW-DF2, 0.33 (37%) in r²SCAN+rVV10, 0.18 (21%) in optB88-vdW and 0.27 (30%) in RPBE. These are too few for a pass.", "A lower arrangement may exist. A fragment that is no step's reactant has seldom had such a start.", "Of 161 random states and tops on covered faces, a search twice as long from another seed found one lower by over 0.1 eV for 29 (18%), by 1.12 eV at most, and only a higher one for 25. It found one for 1 of the 2 that had none.", "In 14 random cases with no spin in the narrower cells, VASP's r²SCAN+rVV10 gave the saddles' heights over their two ends within 0.008 eV of this program's on average (1.0% of their mean size), and 0.04 eV at worst."], "outcome": "The top is a saddle that was converged on DFT's forces, with a negative curvature along its mode. DFT relaxations from its two sides gave the structures before and after it. Those could stop at 0.05 eV/Å, so either may be a shelf and no true minimum.", "top_above_the_reactants_eV": {"covered": {"rev-vdW-DF2": 0.54, "r²SCAN+rVV10": 0.53, "optB88-vdW": 0.56, "RPBE": 0.57, "range": "0.04 eV, 7% of their mean size (0.03 eV without RPBE)"}}, "top_above_the_free_molecule_eV": {"covered": {"rev-vdW-DF2": -3.89, "r²SCAN+rVV10": -4.26, "optB88-vdW": -3.82, "RPBE": -1.62, "range": "2.64 eV, 78% of their mean size (0.44 eV without RPBE)", "signs": "agree"}}, "rates": {"about": "By transition-state theory, at kT/h over the highest in free energy of the top and the two sides, with no tunnelling, diffusion or count of equivalent paths. Where two fragments meet, a constant is per site, and is to be multiplied by both coverages. The adsorbate's atoms vibrate harmonically on a rigid slab, with imaginary modes and those under 50 cm⁻¹ raised to that, which understates the entropy of what is loosely bound. They leave out the layer's own vibrations and the entropy of its arrangements. The products apart have no energy here, so no rise to them is counted.", "°C": [200, 300, 400], "forward": {"rev-vdW-DF2_zero_point_change_to_the_top_eV": -0.03, "rev-vdW-DF2_prefactor_over_the_top_at_300_°C_per_s": "7.8e+12", "log10_rate_constant_per_s": {"rev-vdW-DF2": [7.3, 8.3, 9.0], "r²SCAN+rVV10": [7.5, 8.5, 9.2], "optB88-vdW": [7.2, 8.2, 8.9], "RPBE": [7.0, 8.1, 8.8], "range": [0.5, 0.4, 0.4], "range_without_RPBE": [0.3, 0.3, 0.3]}}, "from_the_gas": {"about": "Of an ideal gas that is trapped at every collision, and then either leaves or takes this step, on 15 sites a nm².", "collisions_per_site_and_s_at_10_Pa": [5100.0, 4600.0, 4300.0], "log10_chance_per_collision": {"rev-vdW-DF2": [0.0, 0.0, 0.0], "r²SCAN+rVV10": [0.0, 0.0, 0.0], "optB88-vdW": [0.0, 0.0, 0.0], "RPBE": [0.0, 0.0, 0.0], "range": [0.0, 0.0, 0.0], "range_without_RPBE": [0.0, 0.0, 0.0]}}}, "in_rev-vdW-DF2": {"apart": {"MoOCl4*": "Mo to 3 Mo and 1 Si; Cl to 1 Mo; Cl to 2 Mo; Cl to 1 Si; O to 3 Mo", "MoCl4*": "Mo to 4 Mo and 1 Si; Cl to 1 Si; Cl to 1 Mo; Cl to 2 Mo"}, "along_the_path": {"before": {"eV_against_the_top_on_the_structures_mesh": -0.21, "parting_Mo1–O6_Å": 2.28, "bonded": "Mo to 3 Mo and 1 Si; Cl to 2 Mo (×2); Cl to 1 Si; O to 3 Mo"}, "top": {"eV_against_the_top_on_the_structures_mesh": 0.0, "parting_Mo1–O6_Å": 3.13, "bonded": "Mo to 3 Mo and 1 Si; Cl to 1 Si; Cl to 2 Mo (×2); O to 3 Mo"}, "after": {"eV_against_the_top_on_the_structures_mesh": -0.22, "parting_Mo1–O6_Å": 3.49, "bonded": "Mo to 4 Mo and 2 Si; Cl to 1 Si; Cl to 2 Mo (×2); O to 3 Mo"}}, "at_the_top": {"bonds_to_the_slab_Å": {"Mo1–Si(l)": [2.48], "Mo1–Mo(s)": [2.74, 2.76, 2.87], "Cl2–Si(l)": [2.33], "Cl3–Mo(s)": [2.51, 2.53], "Cl4–Mo(s)": [2.5, 2.61], "O6–Mo(s)": [1.99, 2.0, 2.11]}, "own_bonds_Å": {"Mo1–Cl2": 2.54, "Mo1–Cl4": 2.51, "Mo1–Cl5": 2.33}, "bader_charge_e": -2.37, "bader_charges_e": {"Mo1": 0.87, "Cl2": -0.61, "Cl3": -0.53, "Cl4": -0.55, "Cl5": -0.49, "O6": -1.05}, "work_function_eV": {"the_layer_alone": 4.76, "with_it": 5.17}, "wavenumbers_cm-1": "27i 67 79 91 117 128 143 154 181 201 220 225 235 240 330 333 457 522"}}, "notes": ["The clean face's top is no saddle.", "Past the top further bonds part, to give MoCl3* + Cl* + O*, so the path doesn't end at the equation's products."], "doubts": ["Some of these results are doubtful; see the notes after them."], "notes_on_the_results": {"doubts": ["On PET-MAD 60 of 112 starts of MoOCl4* broke up, so it may split as it lands. Its state is only the lowest that stayed whole.", "On PET-MAD 50 of 64 starts of MoOCl4* on the clean face broke up, so it may split as it lands. Its state is only the lowest that stayed whole.", "On PET-MAD 25 of 112 starts of MoCl4* broke up, so it may split as it lands. Its state is only the lowest that stayed whole.", "In rev-vdW-DF2 1 of 5 starts of MoCl4* on the clean face didn't stay as they were. The lowest of those became MoCl2* + 2 Cl*, 1.58 eV below the given state, which may be short-lived.", "On PET-MAD 82 of 112 starts of MoCl4* on the clean face broke up, so it may split as it lands. Its state is only the lowest that stayed whole."]}, "run_times": ["a search for a fragment's layers with the learned potential PET-MAD (92 atoms): 1,812 s on 16 vCPUs (AMD EPYC).", "anneals by molecular dynamics, and relaxations with a learned potential, and not DFT (72 atoms): 118 s on one shared H100.", "relaxations with a learned potential, and not DFT (72 atoms): 1 s on one shared H100.", "rev-vdW-DF2 relaxation of a slab in our DFT code, 3 runs (72 atoms): 75 to 136 s each on 16 vCPUs (AMD EPYC, Intel Xeon).", "rev-vdW-DF2 single point on a slab in our DFT code, with a search for lower electronic states, 3 runs (72 to 78 atoms): 23 to 667 s each on 16 vCPUs (AMD EPYC, Intel Xeon).", "a search for a fragment's poses with the learned potential PET-MAD (78 atoms): 1,135 s on 16 vCPUs (Intel Xeon).", "a search for a step's saddles with the learned potential PET-MAD (78 atoms): 602 s on 16 vCPUs (AMD EPYC).", "rev-vdW-DF2 search for a saddle and its ends in our DFT code, with the learned potential PET-MAD choosing the steps (78 atoms): 4,551 s on 16 vCPUs (Intel Xeon).", "r²SCAN+rVV10 single point on a slab in our DFT code, with a search for lower electronic states, 2 runs (72 to 78 atoms): 201 to 237 s each on 16 vCPUs (AMD EPYC, Intel Xeon).", "optB88-vdW single point on a slab in our DFT code, with a search for lower electronic states, 2 runs (72 to 78 atoms): 59 to 103 s each on 16 vCPUs (AMD EPYC, Intel Xeon).", "RPBE single point on a slab in our DFT code, with a search for lower electronic states, 2 runs (72 to 78 atoms): 57 to 59 s each on 16 vCPUs (AMD EPYC, Intel Xeon).", "rev-vdW-DF2 force constants of an adsorbate by finite differences in our DFT code (78 atoms): 1,132 s on 16 vCPUs (AMD EPYC)."]}